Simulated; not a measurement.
{"material": "amorphous LuPO₄ on 4H-SiC", "family": "amorphous insulators on GaN and silicon carbide", "design": {"channel": "4H-SiC", "host": "Lu", "guest": "P", "share": 0.5, "nitrogen": 0}, "what": "one cell of amorphous LuPO₄", "formula": "Lu18O72P18", "method": "Quenched from the melt with the learned potential PET-MAD, which also gave the vibrations, and relaxed with its cell in r²SCAN (our DFT code). The gap with vibrations is from one snapshot, so its difference from the gap at rest is noisy. A gap is at Γ. It passes over one filled level for every 20 anions, and up to as many empty ones that are spread over fewer than ten atoms. The optical permittivity is from r²SCAN in VASP.", "check_against_measurements": {"summary": "Barriers for holes were compared with 18 photoemission values from three groups, mostly of simple oxides on GaN. A change of insulator within one group's values was 0.63 eV off, against 1.03 eV for predicting no change, but among the metal oxides alone it was hardly better than predicting no change. Barriers for electrons failed the same check (1.6 eV off, no better than no change), and oxynitrides, the interface's own dipole and the other properties are unchecked.", "properties": {"barrier for holes": {"bar": "missed, with an error in a change of 0.63 eV, where 0.5 was allowed and predicting no change gives 1.03", "least_change_taken_as_resolved": "0.65 eV"}}, "failed": {"barrier for electrons": "an error in a change of 1.63 eV, against a bar of 0.50 and 1.60 for predicting no change"}}, "known_limit": "Against 12 measured cases on GaN and SiC, ten of this method's conduction edges were within about 0.8 eV, as often high as low. MgO's was about 3 eV too low, and that of an oxide of Al and Ti 1.5 eV too high. So a change in the barrier for electrons between insulators was no better than predicting none.", "caveats": ["By our own rule, a cell is partly crystallised if its cations' strongest Bragg peak is over half a perfect crystal's. Glassy ones have 0.15 to 0.4 of it, and some lie between.", "The hybrid's gaps of these glasses can miss those of real films by about 2 eV either way. Silica's is 9.9 eV against a measured 8.9 (Afanas'ev and Stesmans, 2000), and MgO's barriers on GaN are 2.3 eV for holes and 0.1 for electrons, against a measured 1.2 and 2.8 (Supardan and colleagues, 2019)."], "quench_ps": 14.4, "partly_crystallised": false, "density_g_cm3": 5.315, "optical_permittivity_zz": 2.717, "gap_ev": {"r2scan": 5.296, "hse06": 6.457, "dielectric_dependent_pbe0": 8.389, "dielectric_dependent_pbe0_with_vibrations": 8.135}, "cations": {"Lu": {"anions_around": 6.611, "median_bond_angstrom": 2.258}, "P": {"anions_around": 4.0, "median_bond_angstrom": 1.536}}, "largest_force_left_ev_angstrom": 0.02, "structure_from_learned_potential": {"lattice_angstrom": [[11.486, 0.0, 0.0], [0.0, 11.486, 0.0], [0.0, 0.0, 11.486]], "sites_fractional": [["O", 0.1046, 0.5927, 0.6129], ["Lu", 0.5033, 0.1134, 0.2651], ["O", 0.149, 0.816, 0.4288], ["O", 0.9994, 0.4468, 0.3636], ["P", 0.6017, 0.1267, 0.0283], ["Lu", 0.5258, 0.8882, 0.0787], ["O", 0.5068, 0.4833, 0.1147], ["O", 0.3273, 0.0816, 0.643], ["Lu", 0.106, 0.5214, 0.9879], ["O", 0.9756, 0.1028, 0.3504], ["O", 0.8032, 0.6318, 0.386], ["O", 0.9091, 0.0383, 0.1516], ["P", 0.5411, 0.4197, 0.8203], ["O", 0.8756, 0.0375, 0.5704], ["O", 0.2046, 0.5965, 0.8143], ["O", 0.6153, 0.5105, 0.7403], ["Lu", 0.9535, 0.6202, 0.488], ["Lu", 0.6219, 0.6072, 0.4275], ["O", 0.693, 0.4276, 0.2814], ["O", 0.8195, 0.2788, 0.1248], ["O", 0.5627, 0.2349, 0.0996], ["O", 0.3487, 0.2069, 0.855], ["O", 0.6115, 0.7927, 0.4344], ["O", 0.1242, 0.0341, 0.2128], ["O", 0.4053, 0.9721, 0.1829], ["Lu", 0.3644, 0.0069, 0.8396], ["P", 0.8106, 0.0659, 0.6803], ["O", 0.6753, 0.6787, 0.6341], ["O", 0.6041, 0.9966, 0.364], ["O", 0.6729, 0.9093, 0.934], ["O", 0.9912, 0.8004, 0.2941], ["O", 0.9206, 0.8494, 0.8625], ["O", 0.031, 0.6844, 0.9714], ["P", 0.3102, 0.301, 0.3958], ["P", 0.0442, 0.5205, 0.2622], ["P", 0.2606, 0.2202, 0.956], ["O", 0.7984, 0.8848, 0.3624], ["O", 0.4894, 0.6884, 0.7666], ["O", 0.3113, 0.2812, 0.0615], ["O", 0.2345, 0.091, 0.9833], ["P", 0.1944, 0.0529, 0.6592], ["O", 0.2229, 0.42, 0.6848], ["Lu", 0.3403, 0.274, 0.6766], ["O", 0.1231, 0.0184, 0.5544], ["O", 0.1341, 0.4642, 0.1842], ["O", 0.4927, 0.5888, 0.57], ["O", 0.6088, 0.2414, 0.3547], ["O", 0.8788, 0.8173, 0.0637], ["P", 0.9818, 0.8068, 0.9765], ["Lu", 0.8235, 0.7294, 0.2252], ["O", 0.5174, 0.322, 0.7339], ["P", 0.5605, 0.6242, 0.6761], ["P", 0.1548, 0.5273, 0.7127], ["Lu", 0.8404, 0.0138, 0.9764], ["O", 0.7207, 0.1608, 0.6662], ["O", 0.8072, 0.2987, 0.4288], ["P", 0.6358, 0.8796, 0.806], ["P", 0.1198, 0.7645, 0.3126], ["O", 0.3585, 0.8549, 0.9608], ["Lu", 0.7626, 0.3325, 0.6206], ["O", 0.8739, 0.5107, 0.6254], ["O", 0.5212, 0.6296, 0.2704], ["P", 0.687, 0.3421, 0.3825], ["P", 0.0072, 0.0907, 0.2205], ["O", 0.2745, 0.5627, 0.0385], ["O", 0.497, 0.0658, 0.9725], ["O", 0.3227, 0.422, 0.3396], ["P", 0.9386, 0.2719, 0.0708], ["Lu", 0.8231, 0.7661, 0.7187], ["O", 0.0746, 0.8959, 0.0056], ["O", 0.3512, 0.2107, 0.3061], ["Lu", 0.0064, 0.2471, 0.7923], ["O", 0.9472, 0.182, 0.9725], ["O", 0.746, 0.9497, 0.7187], ["O", 0.8639, 0.6076, 0.8188], ["P", 0.5561, 0.6061, 0.1457], ["Lu", 0.9996, 0.2667, 0.4459], ["O", 0.1984, 0.7793, 0.2101], ["Lu", 0.9782, 0.925, 0.4617], ["Lu", 0.3684, 0.6609, 0.9135], ["Lu", 0.3293, 0.433, 0.1579], ["O", 0.976, 0.389, 0.0251], ["O", 0.1572, 0.2946, 0.9129], ["O", 0.0227, 0.2253, 0.1737], ["O", 0.1819, 0.2784, 0.4299], ["Lu", 0.2394, 0.9363, 0.1017], ["O", 0.0345, 0.4707, 0.7831], ["O", 0.5254, 0.9408, 0.7697], ["P", 0.8968, 0.4982, 0.7572], ["O", 0.8433, 0.3842, 0.7974], ["O", 0.945, 0.2818, 0.6173], ["O", 0.9527, 0.5792, 0.1888], ["O", 0.5021, 0.6937, 0.0585], ["Lu", 0.6765, 0.3904, 0.0928], ["O", 0.1952, 0.9649, 0.7591], ["O", 0.6399, 0.041, 0.1263], ["O", 0.6516, 0.8285, 0.2223], ["O", 0.8924, 0.0898, 0.7848], ["O", 0.1061, 0.6234, 0.3403], ["O", 0.9258, 0.7802, 0.5705], ["O", 0.6462, 0.4153, 0.4904], ["P", 0.6641, 0.8805, 0.3511], ["O", 0.3861, 0.2953, 0.5043], ["O", 0.704, 0.1473, 0.9479], ["O", 0.4329, 0.481, 0.863], ["O", 0.1513, 0.1761, 0.7016], ["O", 0.6279, 0.3905, 0.9144], ["O", 0.6885, 0.5971, 0.1242]]}, "structure_after_r2scan": {"lattice_angstrom": [[11.35, -0.115, -0.428], [-0.115, 11.299, 0.136], [-0.428, 0.136, 11.856]], "sites_fractional": [["O", 0.1115, 0.5871, 0.6201], ["Lu", 0.4935, 0.1319, 0.2494], ["O", 0.1621, 0.8309, 0.4247], ["O", 0.014, 0.4382, 0.3738], ["P", 0.5962, 0.1166, 0.0061], ["Lu", 0.5195, 0.8839, 0.0792], ["O", 0.4985, 0.4729, 0.1392], ["O", 0.3093, 0.0862, 0.6507], ["Lu", 0.0948, 0.5047, 0.9913], ["O", 0.9848, 0.1041, 0.3412], ["O", 0.8046, 0.6445, 0.3917], ["O", 0.9141, 0.0274, 0.149], ["P", 0.553, 0.4565, 0.8356], ["O", 0.8587, 0.9703, 0.6029], ["O", 0.1874, 0.5909, 0.8302], ["O", 0.642, 0.545, 0.7664], ["Lu", 0.9664, 0.6065, 0.4823], ["Lu", 0.6315, 0.6286, 0.4403], ["O", 0.7695, 0.4304, 0.272], ["O", 0.8032, 0.2515, 0.1059], ["O", 0.5587, 0.2164, 0.0819], ["O", 0.3395, 0.2172, 0.8638], ["O", 0.6183, 0.8183, 0.4331], ["O", 0.1338, 0.0436, 0.2126], ["O", 0.409, 0.9805, 0.1743], ["Lu", 0.3335, 0.0049, 0.8457], ["P", 0.784, 0.0363, 0.6805], ["O", 0.7182, 0.6897, 0.6299], ["O", 0.6156, 0.0195, 0.3386], ["O", 0.6428, 0.8745, 0.9152], ["O", 0.995, 0.8021, 0.2931], ["O", 0.9103, 0.8418, 0.8699], ["O", 0.0126, 0.669, 0.9843], ["P", 0.3265, 0.3145, 0.4181], ["P", 0.047, 0.517, 0.2729], ["P", 0.2555, 0.2232, 0.961], ["O", 0.8064, 0.9016, 0.3589], ["O", 0.5632, 0.749, 0.7571], ["O", 0.3123, 0.2717, 0.0712], ["O", 0.2218, 0.0897, 0.9773], ["P", 0.1734, 0.0736, 0.6568], ["O", 0.2497, 0.4319, 0.7034], ["Lu", 0.3479, 0.2795, 0.6827], ["O", 0.0965, 0.0593, 0.5456], ["O", 0.1275, 0.4598, 0.1943], ["O", 0.5159, 0.6114, 0.5907], ["O", 0.6169, 0.2818, 0.2946], ["O", 0.8662, 0.8093, 0.0624], ["P", 0.9694, 0.795, 0.9851], ["Lu", 0.8208, 0.7258, 0.2266], ["O", 0.5162, 0.3609, 0.7522], ["P", 0.606, 0.6472, 0.6812], ["P", 0.1583, 0.5203, 0.7225], ["Lu", 0.8206, 0.0058, 0.9825], ["O", 0.6997, 0.1273, 0.6314], ["O", 0.8092, 0.2723, 0.4251], ["P", 0.5958, 0.8819, 0.7935], ["P", 0.1266, 0.7688, 0.3168], ["O", 0.3407, 0.8501, 0.9634], ["Lu", 0.7592, 0.3077, 0.5983], ["O", 0.878, 0.4871, 0.6008], ["O", 0.5277, 0.6233, 0.2851], ["P", 0.7163, 0.3521, 0.3596], ["P", 0.0116, 0.0912, 0.2163], ["O", 0.268, 0.5428, 0.0515], ["O", 0.4836, 0.0488, 0.9644], ["O", 0.3241, 0.4396, 0.3654], ["P", 0.9231, 0.2621, 0.0614], ["Lu", 0.8739, 0.7855, 0.6993], ["O", 0.0692, 0.8818, 0.0158], ["O", 0.3567, 0.2368, 0.316], ["Lu", 0.9923, 0.2326, 0.7951], ["O", 0.9356, 0.1727, 0.967], ["O", 0.7045, 0.9176, 0.7211], ["O", 0.8975, 0.605, 0.779], ["P", 0.5494, 0.5998, 0.1636], ["Lu", 0.0168, 0.2462, 0.4636], ["O", 0.2019, 0.7814, 0.2186], ["Lu", 0.9813, 0.921, 0.4519], ["Lu", 0.3462, 0.6564, 0.942], ["Lu", 0.3203, 0.4172, 0.185], ["O", 0.9514, 0.3858, 0.0204], ["O", 0.1475, 0.2999, 0.9232], ["O", 0.0172, 0.2257, 0.1637], ["O", 0.2048, 0.2786, 0.461], ["Lu", 0.2318, 0.9371, 0.1067], ["O", 0.0395, 0.4412, 0.7626], ["O", 0.4894, 0.9508, 0.7587], ["P", 0.9044, 0.4855, 0.7298], ["O", 0.8375, 0.3778, 0.7747], ["O", 0.9312, 0.2445, 0.6177], ["O", 0.9478, 0.578, 0.2062], ["O", 0.4833, 0.689, 0.0815], ["Lu", 0.6693, 0.3804, 0.1144], ["O", 0.1551, 0.9766, 0.7457], ["O", 0.6623, 0.0243, 0.0878], ["O", 0.6493, 0.8333, 0.2255], ["O", 0.8567, 0.0733, 0.7876], ["O", 0.116, 0.6245, 0.3474], ["O", 0.9644, 0.7704, 0.5586], ["O", 0.667, 0.4218, 0.4582], ["P", 0.6703, 0.8976, 0.3431], ["O", 0.4174, 0.3, 0.5187], ["O", 0.6797, 0.1431, 0.9156], ["O", 0.454, 0.5378, 0.8611], ["O", 0.1455, 0.1977, 0.7032], ["O", 0.6308, 0.4186, 0.9366], ["O", 0.6791, 0.5989, 0.137]]}, "run_times": ["r²SCAN and HSE06 on the channel's crystal in our DFT code (8 atoms): 8 s on 16 vCPUs (Intel Xeon).", "melt, quench and vibrations of the glass with PET-MAD, 6 runs (108 atoms): 1,271 to 2,222 s each on 4 vCPUs (AMD EPYC, Intel Xeon).", "r²SCAN relaxation of the glass in our DFT code, 6 runs (108 atoms): 441 to 1,152 s each on 16 vCPUs (AMD EPYC, Intel Xeon).", "levels of the glass in our DFT code, once with HSE06 and twice with dielectric-dependent PBE0, 6 runs (108 atoms): 359 to 1,493 s each on 16 vCPUs (AMD EPYC, Intel Xeon).", "melt and quench of the insulator on the channel with PET-MAD, 10 runs (276 atoms): 870 to 1,468 s each on 16 vCPUs (AMD EPYC, Intel Xeon).", "r²SCAN relaxation of the stack in our DFT code, 10 runs (372 atoms): 247 to 633 s each on 16 vCPUs (AMD EPYC, Intel Xeon)."]}